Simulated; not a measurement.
{"formula": "Te2SeO7", "space_group": "Pmn2_1", "property": "point defect", "of": {"defect": "Mn on Te's site"}, "method": {"name": "r²SCAN+rVV10 supercell at one k-point, searched from several starting structures in PBEsol, corrected for its size, and set against HSE06's band edges", "program": "VASP 6.6.1, with our DFT code for the band edges and the permittivity, and pydefect 0.10.1 for the correction", "known_error": "Twenty-nine levels of Ti to Cu, nearly all in tetrahedral semiconductors, were 0.2 eV from measured ones on average, but both in gaps of over 3.5 eV were 0.8 too high; formation energies were 0.5 eV off for Schottky and Frenkel pairs, nearly all in halides, and a like calculation of neutral oxygen vacancies was 0.8 eV off."}, "notes": ["Charges from +3 to −3 were calculated, in a supercell of 80 atoms whose images lie 11.3 Å apart. There, at one mean-value k-point, away from Γ, VASP relaxed 40 defect structures with PBEsol, and then, with r²SCAN+rVV10, the best at each charge that the defect held. A relaxation stops, often at its first step in the second functional, once it is predicted to gain under 4 meV more in the first or 8 meV in the second, and that gain is counted. One that runs out of steps may have up to 50 meV left. The size correction (after Kumagai and Oba) uses a static permittivity of 12.2 to 15.3 by axis.", "The remaining notes are on the crystal's structure and ground state.", "The gap in r²SCAN+rVV10 is typically 20 to 30% too narrow, by our tests."], "caution": "Some of these results are doubtful; see the notes after them.", "values": {"host_band_gap_eV": 4.55, "stable_charges": [0, -1, -2, -3], "further_charges_may_be_stable": true, "transition_levels": [{"charges": "0/-1", "above_valence_band_eV": 1.95, "below_conduction_band_eV": 2.6}, {"charges": "-1/-2", "above_valence_band_eV": 2.43, "below_conduction_band_eV": 2.12}, {"charges": "-2/-3", "above_valence_band_eV": 3.23, "below_conduction_band_eV": 1.32}], "formation_energy_with_fermi_level_at_valence_band_top_eV": {"+3": 1.82, "+2": 1.58, "0": 1.53, "-1": 3.48, "-2": 5.91, "-3": 9.14}, "formation_energy_with_fermi_level_in_mid_gap_eV": 1.21, "growth_for_these_energies": {"chemical_potentials_from_elements_at_0_K_eV": {"Mn": -5.28, "Te": -2.09}, "in_equilibrium_with": ["the phases into which the crystal would decompose, in its place", "solid TeO₃ from the Materials Project", "solid TeSeO₄ from the Materials Project", "solid Te₄O₉ from the Materials Project", "solid Mn(SeO₃)₂ from the Materials Project"]}, "unpaired_electrons": {"0": 3, "-1": 4, "-2": 3, "-3": 2}}, "structure": {"cell": {"a": 8.577, "b": 7.371, "c": 4.768}, "sites": [["Te", "4b", 0.2062, 0.1709, 0], ["Se", "2a", 0, 0.4595, 0.4315], ["O", "2a", 0, 0.103, 0.1293], ["O", "2a", 0, 0.3027, 0.6792], ["O", "2a", 0, 0.6649, 0.5561], ["O", "4b", 0.1588, 0.431, 0.2363], ["O", "4b", 0.2147, 0.9165, 0.8469]], "relaxed_in": "r²SCAN+rVV10", "starting_structure": "a calculated one from the Open Quantum Materials Database"}, "ground_state": {"method": "r²SCAN+rVV10", "program": "our DFT code", "energy_above_hull_meV_per_atom": 37, "magnetic_order": "none"}, "notes_on_the_results": {"notes": ["Aligned by the mean electrostatic potential, HSE06's valence-band top lies 0.55 eV below r²SCAN+rVV10's, and its conduction-band bottom 0.40 eV above r²SCAN+rVV10's, whose gap is 3.60 eV with the supercell's settings. These values leave out spin–orbit coupling, which narrows the ground state's gap by 0.04 eV. Unless it is said below, a deep level stays put while those edges move, so its depth changes by that edge's shift.", "It isn't clear whether one of its orbitals shifts with a band edge from r²SCAN to HSE06, which leaves its donor level (between 4.09 and 4.55 eV below the conduction-band bottom) unsettled.", "At a charge of 0, with three unpaired electrons and 94% of the atoms' spin on one Mn, it has 6 O at 1.79 to 2.09 Å, where Te had 4 O at 1.90 to 2.26 Å, and one O atom has moved 1.0 Å towards the defect's site. At a charge of −1, with four unpaired electrons and 94% of the atoms' spin on one Mn, it has 5 O at 1.88 to 2.05 Å, where Te had 4 O at 1.90 to 2.26 Å, and lies 0.3 Å off the site, and one O atom has moved 0.8 Å towards the defect's site. At a charge of −2, with three unpaired electrons and 92% of the atoms' spin on one Mn, it has 6 O at 1.82 to 2.13 Å, where Te had 4 O at 1.90 to 2.26 Å, and lies 0.4 Å off the site, and 2 O atoms have moved 1.0 to 1.1 Å towards the defect's site. At a charge of −3, with two unpaired electrons and 89% of the atoms' spin on one Mn, it has 5 O at 1.60 to 1.99 Å, where Te had 4 O at 1.90 to 2.26 Å, and lies 0.8 Å off the site, and 2 O atoms have moved 1.3 to 1.5 Å off their sites.", "At a charge of +3 it or the atoms near it can rearrange, but the best such structure that was found misses being stable by 0.29 eV where it comes nearest: it has 4 O at 1.58 to 1.81 Å, where Te had 4 O at 1.90 to 2.26 Å, and lies 0.5 Å off the site, and one O atom has moved 1.3 Å off its site.", "By these energies the crystal can't form from O₂ at 1000 K and 1 bar (−1.10 eV for O), so, of the growths that its competing phases allow, the one that needs the least of that gas is taken, whether or not it is the best. These energies put the crystal 37 meV per atom above its competing phases of other formulas, so it is taken as level with them, which narrows the chemical potentials' range or fixes them.", "At a charge of −2 the defect can capture a hole from the valence-band top, which frees 2.43 eV. Its luminescence isn't settled, since with the atoms held the charge of −1 didn't stay on the defect, so these numbers are only for information. The atoms then move, by 8.7 amu^½ Å in mass-weighted distance, and give 1.81 eV to phonons, so the emission peaks at 0.62 eV. Of that relaxation, 0.23 eV is the correction for the cell's size, mostly for the ions' polarisation beyond it. The motion and its forces are only those within the cell. By the forces that set off that motion, the phonons' mean energy is 19 meV, and so the Huang–Rhys factor is 98. That makes the band 0.43 eV wide at half its height in the cold, and 0.74 eV at 300 K. The two states' parabolas cross 0.05 eV up, which is the classical barrier to capture without light. Any error in HSE06's gap passes into these energies.", "At a charge of −1 at least one starting structure didn't settle, or rearranged the whole cell, and is left out. Where Mn has a partly filled d or f shell, its levels are less sure, since r²SCAN misplaces such a shell. At a charge of +1 a state with four unpaired electrons lay lowest in PBEsol, but had some of its charge in a band. So the one that was kept, with two unpaired electrons, may be an excited state, and that charge more stable than it seems.", "These numbers aren't settled, and are only for information. With the Fermi level at the valence-band top, the formation energy came out at 1.63 eV at a charge of +1.", "With the Fermi level less than 1.59 eV below the conduction-band bottom its energy is below zero, so it would form until it had pushed the Fermi level back.", "By this method, the last electron at a charge of −3 is bound hardly more deeply, if at all, than one that traps itself in the perfect crystal, which gains 1.56 eV with its self-interaction avoided. So it may belong or pass to the host, and that charge may not be stable. Only the nearest neighbours are listed, so longer bonds may be left out. HSE06 often makes so wide a gap too narrow, by a few tenths of an eV or, in the widest, by over 2 eV, so levels may lie further from one edge or both than is given, and one just inside the true gap may be missed. The edges' error also passes into the formation energies of charged states, and of those with a shallow or localised carrier."]}, "run_times": {"this_property": ["Our DFT code, r²SCAN single point, 2 runs (20 atoms): 11 s (45 k-points) and 34 s (144 k-points) on 4 vCPUs (Intel Xeon).", "Our DFT code, r²SCAN single point with band energies, 2 runs (20 atoms, 45 k-points): 14 s (bands at 47 k-points) and 17 s (bands at 64 k-points) on 16 vCPUs (AMD EPYC).", "Our DFT code, r²SCAN single point with band energies, 2 runs (20 atoms): 16 s (72 k-points, bands at 4 k-points) and 23 s (45 k-points, bands at 10 k-points) on 4 vCPUs (AMD EPYC).", "Our DFT code, HSE06 single point with band energies (20 atoms, 24 k-points, bands at 4 k-points): 1.8 min on 16 vCPUs (AMD EPYC).", "Our DFT code, r²SCAN DFPT Γ-point phonons, permittivity and Born charges with their ground state (20 atoms, 45 k-points, further k-points of its own for the field's response): 56 s on 16 vCPUs (AMD EPYC).", "pydefect, finite-size charge corrections, 43 runs: 2 to 4 s each on 4 vCPUs, summing to 1.9 min.", "Its runs, timed or not, include those on the perfect crystal, and any on an element, but not those behind its hull of competing phases."]}}